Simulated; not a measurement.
{"formula": "CuNb3O8", "space_group": "P2_1/c", "property": "the gap and the moments in HISS, a hybrid with two range separations", "method": {"name": "a middle-range hybrid, starting from the crystal as relaxed in r²SCAN", "program": "dft", "run_in": "HISS", "in_general": "HISS has exact exchange only at middle range (Lucero et al., 2012). Spin–orbit coupling and zero-point motion are left out. Allowing for those, in our tests it usually beat HSE06 in main-group semiconductors above 1.5 eV (tetrahedral ones mostly within 0.3), copper and silver halides, and wide-gap ionic crystals, though there it stays too narrow. Narrower gaps were too wide, and transition-metal oxides' by up to 3 eV. The DFT code gives the levels and the moments, and our own scripts find the band edges among them.", "caveats": ["The authors of HISS fitted its three parameters partly to the band gaps of a small set of solids, and this crystal may have been among them."]}, "notes": ["The DFT code calculated the crystal as relaxed in r²SCAN, with no atom moved, in HISS, which has exact exchange only at middle range, on PBE: at most 36%, where two electrons are 0.8 Å apart, and none where they meet or are far apart."], "values": {"band_gap_by_HISS_in_eV": 2.21, "excess_of_the_least_direct_gap_over_the_band_gap_by_HISS_in_eV": 0.08}, "structure": {"cell": {"a": 7.523, "b": 5.047, "c": 15.314, "beta": 107.35}, "sites": [["Cu", "4e", 0.2409, 0.244, 0.0801], ["Nb", "4e", 0.0164, 0.7448, 0.1645], ["Nb", "4e", 0.2478, 0.7494, 0.4242], ["Nb", "4e", 0.4911, 0.2378, 0.3324], ["O", "4e", 0.0032, 0.0692, 0.0987], ["O", "4e", 0.0849, 0.581, 0.7844], ["O", "4e", 0.1475, 0.0734, 0.4527], ["O", "4e", 0.2349, 0.6025, 0.1549], ["O", "4e", 0.2782, 0.0781, 0.8452], ["O", "4e", 0.3507, 0.6028, 0.5387], ["O", "4e", 0.416, 0.0724, 0.2182], ["O", "4e", 0.4585, 0.5737, 0.8995]], "relaxed_in": "r²SCAN", "starting_structure": "a calculated one from the Materials Project"}, "notes_on_the_results": {"notes": ["Band gap (HISS): 2.21 eV, indirect, from the zone-boundary point k = (0.5, 0.5, −0.5) to a point near k = (0, 0.25, 0). The least direct gap is 2.29 eV, at a point near k = (0, 0.36, 0). r²SCAN's own gap is 0.85 eV, and its least direct gap is 0.93 eV. Here k is in the reciprocal axes of the conventional cell."]}, "run_times": {"this_calculation": ["HISS single point with band energies (48 atoms, 32 k-points, bands at 6 k-points): 9.1 min on 32 vCPUs (AMD EPYC)."]}}